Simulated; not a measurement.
{"formula": "Ba3Mn2ScO9", "space_group": "P-3m1", "property": "plasma frequency and Fermi velocity", "method": {"name": "r²SCAN+U (U = 1.7 eV on Mn)", "program": "The DFT code and BoltzTraP2 26.3.1", "known_error": "In our tests on 28 metals, its plasma frequencies missed the measured ones by 13% in the median and were mostly too high, most of all in the magnets Fe and FeSn, at 1.7 and 2.6 times the measured."}, "notes": ["BoltzTraP2 interpolated the bands from 885 irreducible k-points. The sums over the Fermi surface are at 300 K, without spin–orbit coupling. The plasma frequency is Drude's, unscreened. All electrons are taken to have one mean free path λ, which isn't calculated. Correlations that make electrons heavier are left out.", "These figures depend on the U, and this method can leave a real Mott insulator metallic.", "These are the figures of the magnetic order that is given, and can change much with that order.", "The remaining notes are on the crystal's structure and ground state.", "r²SCAN+U can choose the wrong magnetic order, or give one to a crystal that really has none."], "caution": "The crystal's structure or ground state is in some doubt; see the notes after the results.", "values": {"plasma_frequency_eV": 1.41, "rms_fermi_velocity_1e5_m_per_s": 1.77, "resistivity_times_mean_free_path_1e-16_ohm_m2": 46.7, "lowest_plasma_frequency_eV": 1.04, "highest_plasma_frequency_eV": 1.57, "resistivity_times_mean_free_path_along_best_axis_1e-16_ohm_m2": 38.4, "resistivity_times_mean_free_path_along_worst_axis_1e-16_ohm_m2": 82.4, "spin_polarisation_of_current_percent": -100}, "structure": {"cell": {"a": 5.645, "c": 6.934}, "sites": [["Ba", "1a", 0, 0, 0], ["Ba", "2d", "1/3", "2/3", 0.3287], ["Mn", "2d", "1/3", "2/3", 0.8301], ["Sc", "1b", 0, 0, 0.5], ["O", "3e", 0.5, 0, 0], ["O", "6i", 0.1752, 0.8248, 0.6777]], "relaxed_in": "r²SCAN+U (U = 1.7 eV on Mn)", "starting_structure": "a calculated one from the Alexandria database"}, "ground_state": {"method": "r²SCAN+U", "program": "dft", "energy_above_hull_meV_per_atom": 63, "magnetic_order": "ferromagnetic", "kind_of_order_is_decided_in_this_method": false}, "notes_on_the_results": {"notes": ["The plasma frequency is 1.57 eV in the ab plane and 1.04 along c, with a root mean square of 1.41.", "The resistivity times λ is 38.4 × 10⁻¹⁶ Ω m² in the ab plane and 82.4 along c, with a harmonic mean of 46.7.", "The mean plasma frequency is 0.00 eV for the majority spin and 1.41 eV for the minority spin, which add in squares. In these sums the two spins have 0.00 and 0.31 states per eV and atom. With one relaxation time, the current's spin polarisation is 100%, in favour of the minority spin.", "The remaining notes are on the crystal's structure and ground state.", "Another structure of this formula, one built by analogy with a form of Ba₃ErMn₂O₉, in space group P6_3/mmc, lies 58 meV per atom below the crystal.", "The magnetic order is undecided, since the lowest states are too close to rank with confidence.", "The ground state's Fermi level lies about 0.3 eV below a gap of about 1.2 eV, with 1 hole between them for every 15 atoms.", "The crystal comes out as a metal with its U, which suits insulators: a U favours moments, and an order of charges or orbitals that would open a gap can be missed."]}, "run_times": {"this_property": ["r²SCAN+U single point with band energies, 8 runs (15 atoms, 1,152 k-points, spin-polarised): from 43 s (bands at 443 k-points) to 83 s (bands at 320 k-points) on 16 vCPUs (Intel Xeon), summing to 7.7 min.", "BoltzTraP2, band interpolation and Boltzmann transport, 4 runs (15 atoms, 13 bands): from 5 s (55 irreducible k-points) to 12 s (885 irreducible k-points) on 4 vCPUs (Intel Xeon), summing to 32 s.", "Together these used 2.1 vCPU-hours."]}}